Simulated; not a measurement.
{"formula": "C4H16Cl6N2Ti", "space_group": "Pnnm", "property": "band gap", "method": {"name": "HSE06, without phonons or spin–orbit coupling, but for the values that name the coupling", "program": "dft", "known_error": ""}, "values": {"band_gap_eV": 3.6, "gap_type": "direct", "valence_top_at": "Γ", "conduction_bottom_at": "Γ", "least_direct_gap_eV": 3.6, "band_gap_with_spin_orbit_eV": 3.59}, "structure": {"cell": {"a": 7.136, "b": 14.124, "c": 6.953}, "sites": [["N", "4g", 0.3215, 0.3654, 0], ["H", "4g", 0.0555, 0.4291, 0], ["H", "4g", 0.4339, 0.7168, 0], ["H", "8h", 0.0715, 0.32, 0.1283], ["H", "8h", 0.1284, 0.7333, 0.3725], ["H", "8h", 0.136, 0.9039, 0.3824], ["Ti", "2a", 0, 0, 0], ["C", "4g", 0.1144, 0.3583, 0], ["C", "4g", 0.4157, 0.272, 0], ["Cl", "4g", 0.1734, 0.8584, 0], ["Cl", "8h", 0.1973, 0.0618, 0.2397]], "relaxed_in": "r²SCAN+rVV10", "starting_structure": "a measured one from the Crystallography Open Database"}, "ground_state": {"method": "r²SCAN+rVV10", "program": "dft", "energy_above_hull_meV_per_atom": 60, "band_gap_eV": 2.54, "magnetic_order": "none"}, "notes_on_the_results": {"notes": ["The gap with spin–orbit coupling is HSE06's, less the 0.01 eV that the coupling takes from the gap in r²SCAN on this structure."]}, "run_times": {"this_property": ["HSE06 single point with band energies (58 atoms, 18 k-points, bands at 6 k-points): 32 s on 32 vCPUs (Intel Xeon).", "r²SCAN single point (58 atoms, 18 k-points): 33 s on 4 vCPUs (Intel Xeon).", "r²SCAN single point (58 atoms, 64 k-points): 11 s on 16 vCPUs (AMD EPYC).", "r²SCAN single point with band energies, 2 runs (58 atoms, 18 k-points): 11 s (bands at 4 k-points) and 17 s (bands at 36 k-points) on 16 vCPUs (Intel Xeon).", "r²SCAN+SOC single point with band energies (58 atoms, 18 k-points, with a search for the band edges over many further k-points): 21 s on 16 vCPUs (AMD EPYC).", "Together these used 35 vCPU-minutes.", "Of these, the runs added for a study of the band edges with spin–orbit coupling (methods run: r²SCAN, r²SCAN+SOC) used 18 vCPU-minutes.", "A calculation may also rest on runs that weren't added for it."]}}